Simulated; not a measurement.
{"material": "amorphous B₅₃Si₄₇ oxide", "family": "silicate glasses and oxynitrides", "design": {"base": "B", "second": "Si", "second_percent": 47, "third": null, "third_percent": 0, "fourth": null, "fourth_percent": 0, "nitrogen": 0}, "nominal_atomic_percent": {"B": 19.38, "O": 63.44, "Si": 17.18}, "method": "One cell of this glass, which learned potentials quenched from the melt and DFT then relaxed. One cell's values scatter about the glass's. Springs kept the hot anions from pairing. So fast a quench leaves more disorder than a real glass has, and the composition may really crystallise or unmix. VASP then calculated the cells in r²SCAN+rVV10 at one k-point, without spin. A cell counts as relaxed if no force is over 0.15 eV/Å. A learned potential proposes how the ions follow a strain or a field, and directions in which it slides are pinned. That can leave one cell's modulus a fifth too high. The moduli are Voigt's averages, an upper bound. Neighbours are counted within 1.32 times the cation's usual distance to its three nearest anions, and their means are over the cations. The mean bond length averages each kind of bond's median. The formation energy is from the elements' crystals and molecules, whose runs had their own cutoff and k-meshes, with no correction. The electrons' responses are plain r²SCAN's. The spectrum is of independent electrons on a finer mesh, with the empty bands raised by HSE06's shift. Tauc's line is fitted where α is 30,000 to 200,000 per cm, and no gap is given where it ends well below the cells' lowest transitions. The index is at 633 nm, from ε∞ in a finite field, with that spectrum's dispersion.", "check_against_measurements": {"summary": "Against measurements on dense films and bulk glasses of oxides and oxynitrides, this method's mean error, and its root-mean-square error in a change, were: density 1% low and 5% (45 cases); Young's modulus 18% low and 21% (29 cases); index 1% high and 3% (34 cases); dielectric constant κ 3% low and 37% (76 cases); Tauc gap 13% low and 23% (31 cases, and 1 with no value). Over amorphous materials of all sorts, they were 1% high and 2% for 50 bond lengths, and 1% high and 13% for 53 coordination numbers. No formation energy or thermal conductivity was compared.", "properties": {"density": {"bar": "met", "least_change_taken_as_resolved": "12%"}, "Young's modulus": {"bar": "missed, with an error in a change of 21% (23% among films), against a bar of 11% and 64% for predicting no change", "least_change_taken_as_resolved": "26%"}, "refractive index": {"bar": "missed, with an error in a change of 4.1% among films, against a bar of 3.5% and 19% for predicting no change", "least_change_taken_as_resolved": "7%"}, "dielectric constant κ": {"bar": "missed, with an error in a change of 37% (45% among films), against a bar of 15% and 90% for predicting no change", "least_change_taken_as_resolved": "57%"}, "Tauc gap": {"bar": "missed, with an error in a change of 23%, against a bar of 9% and 39% for predicting no change", "least_change_taken_as_resolved": "26%"}, "mean bond length": {"bar": "missed, with an error in a change of 2.7% among films, against a bar of 2% and 22% for predicting no change", "least_change_taken_as_resolved": "4%"}, "mean coordination number": {"bar": "missed, with an error in a change of 13% (15% among films), against a bar of 10% and 69% for predicting no change", "least_change_taken_as_resolved": "17%"}}}, "atoms_in_the_cell": {"B": 20, "O": 64, "Si": 17}, "density_g_per_cm3": 1.904, "youngs_modulus_gpa": 35.787, "mean_coordination": 3.432, "mean_bond_length_angstrom": 1.503, "formation_energy_ev_per_atom": -2.722, "static_dielectric_constant": 3.343, "refractive_index": 1.432, "tauc_gap_ev": 8.325, "bulk_modulus_gpa": 25.749, "shear_modulus_gpa": 14.107, "electronic_dielectric_constant": 2.029, "hse06_gap_between_levels_at_gamma_ev": 7.419, "failures": [], "structure_from_the_learned_potential": {"cubic_cell_side_angstrom": 11.349, "positions_angstrom": {"B": [[8.984, 9.172, 3.748], [2.183, 6.497, 0.011], [5.975, 5.384, 2.507], [7.141, 2.393, 4.055], [5.864, 5.262, 8.157], [0.895, 3.44, 7.394], [7.009, 6.493, 11.348], [0.267, 8.187, 11.083], [7.322, 4.268, 0.814], [8.862, 6.05, 5.693], [4.363, 10.269, 10.259], [4.922, 2.438, 3.333], [8.277, 2.44, 1.981], [8.903, 0.072, 7.426], [0.547, 6.889, 6.849], [2.095, 9.67, 10.873], [6.429, 2.938, 7.731], [3.73, 3.212, 10.314], [5.395, 0.182, 2.27], [10.531, 7.215, 4.009]], "O": [[8.614, 10.934, 6.208], [4.416, 4.393, 10.448], [2.008, 2.708, 7.711], [4.333, 2.118, 9.788], [8.669, 1.131, 1.947], [10.252, 1.248, 4.862], [0.176, 4.362, 10.991], [2.906, 7.047, 4.236], [7.998, 11.266, 8.426], [7.605, 5.256, 11.288], [5.166, 11.015, 9.446], [7.561, 1.275, 4.685], [7.028, 6.112, 3.019], [5.546, 4.005, 7.696], [10.108, 0.689, 7.635], [10.149, 8.468, 3.658], [4.214, 10.851, 2.325], [7.163, 5.636, 8.365], [7.619, 0.263, 11.07], [0.849, 9.275, 10.491], [10.29, 8.044, 11.317], [4.177, 8.186, 2.193], [10.727, 2.367, 9.573], [9.45, 4.634, 9.262], [2.455, 3.074, 10.781], [0.486, 4.395, 8.292], [9.051, 10.53, 3.745], [7.975, 3.044, 3.179], [1.376, 3.221, 1.813], [4.686, 5.7, 2.829], [7.778, 8.558, 3.833], [6.546, 10.85, 2.026], [9.83, 6.332, 4.774], [8.328, 9.277, 10.046], [5.444, 1.533, 2.424], [1.066, 0.497, 8.834], [4.877, 9.691, 0.045], [9.187, 5.208, 6.705], [1.89, 4.616, 4.018], [5.95, 1.668, 7.802], [3.02, 10.135, 9.973], [1.024, 7.144, 0.172], [2.411, 9.59, 0.864], [1.256, 6.137, 6.042], [3.631, 2.825, 3.291], [8.805, 9.831, 1.213], [8.129, 3.166, 0.838], [10.049, 11.261, 10.102], [7.785, 3.175, 7.741], [1.237, 0.686, 6.218], [7.738, 7.521, 0.494], [7.591, 6.537, 5.563], [0.421, 6.821, 3.597], [1.221, 2.084, 4.069], [6.21, 4.372, 1.63], [3.508, 0.614, 7.692], [4.865, 6.1, 8.577], [2.351, 5.366, 0.767], [11.255, 7.648, 7.558], [5.846, 2.883, 4.254], [0.151, 3.11, 6.29], [3.16, 6.849, 10.463], [5.439, 7.625, 4.461], [5.7, 6.669, 11.027]], "Si": [[10.858, 0.85, 9.076], [2.058, 3.192, 3.282], [3.946, 9.55, 1.384], [1.607, 6.124, 4.43], [1.558, 3.998, 0.42], [7.931, 11.203, 1.267], [8.423, 4.663, 8.025], [8.908, 0.361, 4.826], [4.738, 1.029, 8.666], [8.815, 8.636, 0.096], [0.343, 1.754, 5.37], [4.511, 5.988, 10.159], [4.277, 7.16, 3.43], [8.465, 10.878, 9.904], [1.979, 1.071, 7.609], [10.889, 3.965, 9.555], [6.984, 7.223, 4.223]]}}, "structure_relaxed_by_dft": {"cubic_cell_side_angstrom": 11.442, "positions_angstrom": {"B": [[9.054, 9.234, 3.797], [2.179, 6.589, 11.339], [5.993, 5.373, 2.454], [7.198, 2.419, 4.065], [5.919, 5.299, 8.246], [0.836, 3.429, 7.452], [7.094, 6.521, 11.435], [0.25, 8.301, 11.066], [7.339, 4.249, 0.791], [8.989, 6.127, 5.818], [4.376, 10.414, 10.353], [4.933, 2.447, 3.414], [8.282, 2.413, 1.954], [8.944, 0.158, 7.496], [0.852, 6.792, 7.141], [2.11, 9.774, 10.971], [6.449, 2.972, 7.784], [3.743, 3.293, 10.373], [5.382, 0.163, 2.285], [10.702, 7.407, 4.227]], "O": [[8.688, 11.088, 6.276], [4.45, 4.462, 10.52], [1.96, 2.706, 7.76], [4.317, 2.193, 9.824], [8.677, 1.101, 1.95], [10.348, 1.209, 4.861], [0.167, 4.388, 11.088], [2.995, 7.1, 4.245], [8.039, 11.402, 8.494], [7.675, 5.273, 11.419], [5.17, 11.186, 9.551], [7.651, 1.327, 4.719], [7.073, 6.088, 2.94], [5.583, 4.055, 7.754], [10.133, 0.806, 7.719], [10.282, 8.63, 3.806], [4.218, 10.89, 2.298], [7.226, 5.641, 8.484], [7.658, 0.25, 11.143], [0.848, 9.439, 10.587], [10.371, 8.198, 11.348], [4.286, 8.23, 2.186], [10.859, 2.359, 9.723], [9.499, 4.579, 9.37], [2.467, 3.178, 10.846], [0.424, 4.374, 8.359], [8.982, 10.595, 3.811], [8.0, 3.049, 3.143], [1.485, 3.314, 1.821], [4.714, 5.721, 2.79], [7.915, 8.491, 3.765], [6.547, 10.955, 1.998], [10.059, 6.617, 5.132], [8.37, 9.375, 10.105], [5.404, 1.501, 2.521], [1.022, 0.482, 8.849], [4.905, 9.767, 0.008], [9.249, 5.268, 6.837], [1.888, 4.708, 4.032], [5.944, 1.707, 7.855], [3.02, 10.324, 10.097], [0.986, 7.196, 11.361], [2.459, 9.546, 0.845], [1.435, 6.173, 6.145], [3.65, 2.875, 3.409], [8.816, 9.895, 1.206], [8.116, 3.119, 0.797], [10.096, 11.348, 10.149], [7.813, 3.194, 7.798], [1.233, 0.711, 6.233], [7.845, 7.559, 0.432], [7.7, 6.446, 5.478], [0.473, 6.969, 3.782], [1.194, 2.184, 4.095], [6.208, 4.348, 1.587], [3.497, 0.644, 7.757], [4.934, 6.161, 8.659], [2.319, 5.488, 0.712], [0.337, 7.412, 8.056], [5.902, 2.905, 4.282], [0.098, 3.107, 6.336], [3.235, 6.936, 10.531], [5.553, 7.602, 4.432], [5.776, 6.697, 11.126]], "Si": [[10.921, 0.865, 9.151], [2.086, 3.269, 3.325], [3.998, 9.574, 1.362], [1.687, 6.21, 4.519], [1.573, 4.085, 0.413], [7.944, 11.271, 1.251], [8.482, 4.664, 8.125], [8.964, 0.369, 4.862], [4.728, 1.08, 8.729], [8.875, 8.723, 0.058], [0.324, 1.773, 5.384], [4.577, 6.058, 10.242], [4.357, 7.188, 3.416], [8.504, 10.978, 9.965], [1.956, 1.07, 7.649], [10.964, 3.962, 9.662], [7.091, 7.178, 4.163]]}}, "run_times": ["melt and quench on the learned potential PET-MAD-S 1.6 (with VASP's single points, to correct its pressure), 4 runs (101 to 104 atoms): 3,390 to 3,725 s each on 4 vCPUs (Intel Xeon).", "r²SCAN+rVV10 relaxation in VASP, 6 runs (96 to 104 atoms): 247 to 1,153 s each on 16 vCPUs (AMD EPYC, Intel Xeon).", "r²SCAN response to a field in VASP, 4 runs (101 to 104 atoms): 919 to 1,781 s each on 16 vCPUs (AMD EPYC).", "r²SCAN response to a field in VASP (again, by damped steps, as the Born charges had missed their sum rule), 3 runs (101 to 104 atoms): 1,245 to 2,632 s each on 16 vCPUs (AMD EPYC, Intel Xeon).", "r²SCAN+rVV10 force constants in VASP, 4 runs (101 to 104 atoms): 441 to 637 s each on 16 vCPUs (AMD EPYC, Intel Xeon).", "r²SCAN+rVV10 elastic constants in VASP, 6 runs (96 to 104 atoms): 636 to 1,100 s each on 16 vCPUs (AMD EPYC, Intel Xeon).", "HSE06 levels in VASP, 4 runs (101 to 104 atoms): 143 to 245 s each on 16 vCPUs (AMD EPYC).", "r²SCAN optical spectrum in VASP, 4 runs (101 to 104 atoms): 465 to 765 s each on 16 vCPUs (AMD EPYC, Intel Xeon).", "melt and quench on the learned potential PET-MAD-S 1.6, 2 runs (96 to 104 atoms): 4,275 to 4,568 s each on 4 vCPUs (AMD EPYC)."]}